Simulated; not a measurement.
{"formula": "SnSe2", "space_group": "P-3m1", "property": "Seebeck coefficient against doping and temperature", "of": {"carriers": "electrons"}, "method": {"name": "Boltzmann equation at a constant relaxation time, on HSE06's bands with spin–orbit coupling, as our own script fitted them to its levels and r²SCAN's", "program": "The DFT code and BoltzTraP2 26.3.1", "known_error": "In our tests on 16 doped crystals with gaps under 1 eV in r²SCAN, it missed 66 measured coefficients by 20 μV/K in the median, and nine in ten by under 70."}, "notes": ["BoltzTraP2 interpolated the bands from 475 k-points that symmetry leaves distinct, and misses further points near the edges by about 1 meV.", "Each mass is that of one parabolic band with as many electrons and the same conductivity or Seebeck coefficient. Those are of the electrons alone, and count the undoped crystal's own among them.", "The values without an axis are for grains of all orientations side by side.", "While one sign of carrier conducts, the coefficient depends on how the relaxation time changes with energy, and not on its length. The second set of values has scattering in proportion to the density of states, which in doped crystals missed measurements by more, nearly always falling short, and sometimes had the wrong sign.", "The highest power factor is sought among the dopings of 10¹⁷ to 10²¹ per cm³ that give the coefficient the carriers' own sign, and leave the Fermi level within 0.5 eV of the gap.", "Doping only moves the Fermi level in the static crystal's bands, which is crude at 10²¹ per cm³. Phonon drag and polarons are left out, and whether the crystal can be so doped or so heated isn't calculated."], "caution": "Some of these results are doubtful; see the notes after them.", "structure": {"cell": {"a": 3.825, "c": 6.233}, "sites": [["Sn", "1a", 0, 0, 0], ["Se", "2d", "1/3", "2/3", 0.2529]], "relaxed_in": "r²SCAN+rVV10", "starting_structure": "a measured one from the Crystallography Open Database"}, "values": {"net_doping_per_cm3": [1e+18, 1e+19, 1e+20, 1e+21], "seebeck_coefficient_microvolt_per_K": {"300 K": [-525, -328, -149, -35], "600 K": [-614, -416, -224, -68], "900 K": [-644, -465, -270, -98]}, "seebeck_coefficient_with_scattering_by_density_of_states_microvolt_per_K": {"300 K": [-469, -275, -108, -21], "600 K": [-567, -370, -184, -43], "900 K": [-613, -422, -229, -63]}, "seebeck_coefficient_by_axis_microvolt_per_K": {"a": {"300 K": [-529, -332, -153, -36], "600 K": [-619, -421, -228, -71], "900 K": [-652, -470, -274, -101]}, "c": {"300 K": [-511, -314, -133, -29], "600 K": [-595, -397, -206, -55], "900 K": [-610, -444, -249, -77]}}, "conductivity_over_relaxation_time_1e18_per_ohm_m_s": {"300 K": [0.081, 0.81, 7.8, 66], "600 K": [0.075, 0.75, 7.4, 65], "900 K": [0.074, 0.71, 7.0, 63]}, "conductivity_over_relaxation_time_by_axis_1e18_per_ohm_m_s": {"a": {"300 K": [0.094, 0.94, 9.2, 84], "600 K": [0.091, 0.91, 9.0, 83], "900 K": [0.091, 0.88, 8.7, 80]}, "c": {"300 K": [0.055, 0.54, 4.9, 31], "600 K": [0.045, 0.44, 4.2, 30], "900 K": [0.04, 0.38, 3.7, 28]}}, "undoped_seebeck_coefficient_microvolt_per_K": {"600 K": -465, "900 K": -361}, "undoped_seebeck_coefficient_with_scattering_by_density_of_states_microvolt_per_K": {"600 K": -872, "900 K": -635}, "undoped_seebeck_coefficient_by_axis_microvolt_per_K": {"a": {"600 K": -562, "900 K": -430}, "c": {"600 K": -158, "900 K": -118}}, "undoped_conductivity_over_relaxation_time_1e18_per_ohm_m_s": {"600 K": 0.00019, "900 K": 0.016}, "undoped_conductivity_over_relaxation_time_by_axis_1e18_per_ohm_m_s": {"a": {"600 K": 0.00021, "900 K": 0.019}, "c": {"600 K": 0.00013, "900 K": 0.011}}, "undoped_carriers_of_each_sign_per_cm3": {"600 K": 1800000000000000.0, "900 K": 1.7e+17}, "fermi_level_above_the_conduction_band_bottom_eV": {"300 K": [-0.09, -0.03, 0.05, 0.27], "600 K": [-0.24, -0.12, 0.01, 0.26], "900 K": [-0.41, -0.23, -0.04, 0.25]}, "conductivity_mass_in_electron_masses": {"300 K": [0.35, 0.35, 0.36, 0.42], "600 K": [0.37, 0.37, 0.38, 0.43], "900 K": [0.4, 0.4, 0.4, 0.45]}, "seebeck_mass_in_electron_masses": {"300 K": [1.3, 1.3, 1.3, 1.2], "600 K": [1.3, 1.3, 1.3, 1.2], "900 K": [1.2, 1.2, 1.2, 1.2]}, "highest_power_factor_over_relaxation_time_1e10_W_per_m_K2_s": {"300 K": 17, "600 K": 43, "900 K": 69}, "doping_at_that_power_factor_per_cm3": {"300 K": 1e+20, "600 K": 3e+20, "900 K": 4e+20}, "seebeck_coefficient_at_that_power_factor_microvolt_per_K": {"300 K": -134, "600 K": -151, "900 K": -154}, "gap_of_these_bands_eV": 1.21}, "ground_state": {"method": "r²SCAN+rVV10", "program": "dft", "energy_above_hull_meV_per_atom": 0, "magnetic_order": "none"}, "notes_on_the_results": {"notes": ["The bands are r²SCAN's, corrected by a fit to HSE06's own levels at 76 k-points. Near the edges the fit misses a point that is left out of it by about 7 meV, on average.", "The bands have a gap of 1.21 eV, against a gap of 0.86 eV in r²SCAN with spin–orbit coupling.", "Within 0.3 eV of their bottom, the conduction bands have minima at a point near k = (0, 0.46, 0.35) (6 valleys). Here k is in the reciprocal axes of the conventional cell. Valleys with a barrier of under 15 meV between them count as one.", "The undoped crystal's own electrons and holes change the coefficient by 10 μV/K or more up to 10¹⁸ per cm³ at 900 K, and the second set's often at heavier doping and lower temperature too. Those values hang on the gap, and on giving electrons and holes the same relaxation time.", "The undoped values hang on the gap, and the coefficient above all on the assumption that electrons and holes have the same relaxation time. At 600 K they hold only for a perfect crystal, since a real one's defects can outnumber so few carriers. At 600 K the coefficient can be tens of μV/K off, since the sums count no state over 18 kT from the Fermi level. At 300 K the gap is too wide for the sums to give them.", "The remaining notes are on the crystal's structure and ground state.", "At its size, the gap in r²SCAN+rVV10 is typically 20 to 40% too narrow, by our tests, and can be under half the real one."]}, "run_times": {"this_property": ["r²SCAN single point, 2 runs (3 atoms): 3 s (144 k-points) and 3 s (576 k-points) on 4 vCPUs (AMD EPYC).", "r²SCAN single point with band energies, 3 runs (3 atoms, 320 k-points): from 4 s (bands at 59 k-points) to 10 s (bands at 192 k-points) on 4 vCPUs, summing to 19 s.", "r²SCAN+SOC single point with band energies, 4 runs (3 atoms, 288 k-points): from 12 s (bands at 24 k-points) to 20 s (bands at 64 k-points) on 4 vCPUs, summing to 69 s.", "r²SCAN+SOC single point with band energies, 2 runs (3 atoms, 288 k-points): 15 s (bands at 187 k-points) and 23 s (bands at 215 k-points) on 16 vCPUs (AMD EPYC).", "Gaussian-process model of a hybrid's correction to the bands, 4 runs: 1 to 2 s each on 4 vCPUs (AMD EPYC), summing to 6 s.", "HSE06+SOC single point with band energies, 3 runs (3 atoms, 144 k-points, light settings): from 3.1 min to 6.6 min (both of those: bands at 16 k-points) on 16 vCPUs (AMD EPYC), summing to 13 min.", "BoltzTraP2, band interpolation and Boltzmann transport (3 atoms, 6 bands, 475 irreducible k-points): 8 s on 4 vCPUs (AMD EPYC).", "BoltzTraP2, band interpolation and search for valleys (3 atoms, 6 bands, 475 irreducible k-points): 5 s on 4 vCPUs (AMD EPYC).", "Together these used 3.9 vCPU-hours."]}}